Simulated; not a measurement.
{"formula": "Na6SnI8", "space_group": "Fm-3m", "property": "band gap under pressure", "method": {"name": "r²SCAN+rVV10, from cells of slightly less and more volume with the shape and atoms relaxed, at 0 K", "program": "dft", "known_error": "In our tests of r²SCAN on nine mostly stiff crystals without moments, the gap's dE/d ln V was on average 1.0 eV from the measured one and its dE/dP 7 meV per GPa, though a soft crystal's error per GPa can be many times that."}, "notes": ["The slopes leave out spin–orbit coupling, which can change them.", "The remaining notes are on the crystal's structure and ground state.", "The gap of a halide in r²SCAN+rVV10 is typically 25 to 35% too narrow, by our tests."], "caution": "Some of these results are doubtful; see the notes after them.", "values": {"gap_slope_with_pressure_meV_per_GPa": -90.0, "gap_slope_with_log_volume_eV": 1.49, "least_direct_gap_slope_with_log_volume_eV": 0.78, "hydrostatic_bulk_modulus_GPa": 16.5}, "structure": {"cell": {"a": 12.773}, "sites": [["Na", "24d", 0, 0.25, 0.25], ["Sn", "4a", 0, 0, 0], ["I", "8c", 0.25, 0.25, 0.25], ["I", "24e", 0.2499, 0, 0]], "relaxed_in": "r²SCAN+rVV10", "starting_structure": "a calculated one from the Alexandria database"}, "ground_state": {"method": "r²SCAN+rVV10", "program": "dft", "energy_above_hull_meV_per_atom": 2, "band_gap_eV": 2.95, "band_gap_with_spin_orbit_eV": 2.85, "magnetic_order": "none"}, "notes_on_the_results": {"notes": ["With 2% less and more volume (steps of 0.02 in ln V), and the shape and atoms relaxed, the pressure changes by +0.35 and −0.31 GPa, which is a bulk modulus of 16.5 GPa.", "The r²SCAN+rVV10 gap changes by −31 meV when squeezed and by +29 meV when stretched, so dE/d ln V is 1.49 eV and dE/dP is −90.0 meV per GPa.", "The least direct gap changes by −16 meV when squeezed and by +15 meV when stretched, so its dE/d ln V is 0.78 eV and its dE/dP is −47.4 meV per GPa.", "A slope of under 1 eV in the volume is within the method's error, so even its sign is unsure."]}, "run_times": {"this_property": ["r²SCAN+rVV10 relaxation in a fixed cell, 3 runs (15 atoms, 4×4×4 k-mesh): from 4 s (2 steps) to 14 s (3 steps) on 16 vCPUs, summing to 23 s.", "r²SCAN+rVV10 single point with band energies, 3 runs (15 atoms, bands at 8 k-points): from 10 s (3×3×3 k-mesh) to 10 s (16 k-points) on 4 vCPUs (Intel Xeon), summing to 30 s.", "Together these used 8.1 vCPU-minutes."]}}